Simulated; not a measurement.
{"formula": "Zr2V4Si3C3", "space_group": "C2/c", "property": "electric field gradients and quadrupole couplings", "method": {"name": "r²SCAN", "program": "dft", "known_error": "In our tests on 74 crystals, 83 quadrupole couplings of various elements lay typically 10% from the measured ones, and within 25% four times in five, though small ones can be far off."}, "notes": ["The gradients are for atoms at rest. Vzz is the tensor's principal value of largest size. A coupling is the size of eQVzz/h, for the isotope's tabulated quadrupole moment Q (Stone, IAEA, INDC(NDS)-0833, 2021). A site's number counts its element's sites in the structure's order."], "caution": "Some of these results are doubtful; see the notes after them.", "values": {"sites": {"Zr": {"Vzz_1e21_V_per_m2": -2.08, "asymmetry": 0.77, "isotope": "91Zr", "quadrupole_coupling_size_MHz": 8.84, "highest_NQR_line_MHz": 2.43}, "V1": {"Vzz_1e21_V_per_m2": -1.47, "asymmetry": 0.07, "Vzz_axis": "towards a neighbouring C", "isotope": "51V", "quadrupole_coupling_size_MHz": 1.85, "highest_NQR_line_MHz": 0.397}, "V2": {"Vzz_1e21_V_per_m2": -1.42, "asymmetry": 0.15, "Vzz_axis": "towards a neighbouring C", "isotope": "51V", "quadrupole_coupling_size_MHz": 1.78, "highest_NQR_line_MHz": 0.381}, "Si1": {"Vzz_1e21_V_per_m2": -5.76, "asymmetry": 0.08}, "Si2": {"Vzz_1e21_V_per_m2": -5.83, "asymmetry": 0.11}, "C1": {"Vzz_1e21_V_per_m2": 0.93, "asymmetry": 0.62}, "C2": {"Vzz_1e21_V_per_m2": 0.55, "asymmetry": 0.88}}}, "structure": {"cell": {"a": 8.997, "b": 5.194, "c": 13.076, "beta": 103.82}, "sites": [["Zr", "8f", 0.0398, 0.0803, 0.8831], ["V", "8f", 0.1117, 0.4093, 0.0817], ["V", "8f", 0.2252, 0.4218, 0.4183], ["Si", "4e", 0, 0.4292, 0.25], ["Si", "8f", 0.2424, 0.1563, 0.2507], ["C", "4c", 0.25, 0.25, 0], ["C", "8f", 0.0858, 0.2568, 0.4999]], "relaxed_in": "r²SCAN", "starting_structure": "a calculated one from the Open Quantum Materials Database"}, "ground_state": {"method": "r²SCAN", "program": "dft", "energy_above_hull_meV_per_atom": 44, "magnetic_order": "none"}, "notes_on_the_results": {"notes": ["By Löwdin's projections, V1's d orbitals hold 3.95 electrons, and dxy + dx²−y² − (dxz + dyz)/2 − dz² is −0.09, with z along the axis of Vzz; V2's d orbitals hold 3.95 electrons, and dxy + dx²−y² − (dxz + dyz)/2 − dz² is −0.08, with z along the axis of Vzz. These counts move charge from anions to cations, so they compare only between sites with like neighbours, and to about 0.03 electron. A positive imbalance makes Vzz more positive, but uneven p orbitals, which aren't counted, often outweigh it.", "At Zr, Si1, Si2, C1 and C2, a coarser mesh of k-points may change the gradient by up to a quarter, or by 0.04 × 10²¹ V/m² where it is small.", "Where the asymmetry is near 1, Vzz's sign and axis say little."]}, "run_times": {"this_property": ["r²SCAN single point with electric field gradients, 2 runs (24 atoms): 19 s (300 k-points) and 30 s (720 k-points) on 16 vCPUs (AMD EPYC).", "r²SCAN single point (24 atoms, 300 k-points): 35 s on 16 vCPUs (AMD EPYC).", "Together these used 22 vCPU-minutes."]}}